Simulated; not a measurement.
{"formula": "RhBi3", "space_group": "Im-3", "property": "relaxed structure and formation energy", "method": {"name": "r²SCAN+rVV10", "program": "dft"}, "notes": ["A learned potential took the relaxation's first steps, and DFT finished it. No distortion of lower symmetry was looked for, except any that an order of spins or orbitals brings, so the crystal may be unstable against one.", "The hull is built from a list of measured and predicted phases of these elements, in the same method. Most of those were relaxed by a learned potential and then loosely by DFT, which in a few left the potential's cell as it was.", "In our tests the cohesive energies of 22 transition metals missed by 0.4 eV per atom on average, and a compound carries its elements' errors in proportion.", "Without spin–orbit coupling, which lowers free atoms of Tl, Pb, Bi and Po, the cohesive energy is too high.", "The states at the Fermi level are averaged over about 0.1 eV.", "The formation energy is relative to fcc Rh and rhombohedral Bi."], "structure": {"cell": {"a": 9.655}, "sites": [["Rh", "8c", 0.25, 0.25, 0.25], ["Bi", "24g", 0, 0.1574, 0.3359]], "relaxed_in": "r²SCAN+rVV10", "before_relaxation": {"source": "a guess, made by putting other elements into another crystal's structure, and relaxing or resizing it with learned potentials", "space_group": "Im-3", "cell": {"a": 9.706}, "sites": [["Rh", "8c", 0.25, 0.25, 0.25], ["Bi", "24g", 0, 0.1575, 0.3363]]}}, "values": {"formation_energy_eV_per_atom": -0.173, "energy_above_hull_meV_per_atom": 1, "cohesive_energy_eV_per_atom": 3.54, "band_gap_eV": 0.0, "states_at_fermi_level_per_eV_per_atom": 0.06, "unenhanced_sommerfeld_coefficient_mJ_per_K2_per_mol_of_atoms": 0.14, "density_g_per_cm3": 10.77, "volume_Å3_per_atom": 28.12, "magnetic_order": "none", "formation_energy_with_spin_orbit_eV_per_atom": -0.112, "band_gap_with_spin_orbit_eV": 0.0, "states_at_fermi_level_with_spin_orbit_per_eV_per_atom": null, "dimensions_of_bonding": 3, "is_polar": false, "nearest_neighbours_Å": {"Rh–Bi": 2.7}, "neighbours": {"Rh": "6 Bi at 2.70 Å [octahedron, angles 85 to 95°]", "Bi": "2 Rh at 2.70 Å (126° apart) and 2 Bi at 3.04 and 3.17 Å"}, "lowest_mixture_of_other_formulas": [{"formula": "RhBi2", "space_group": "P2_1/c", "share_of_atoms": 0.75, "formation_energy_eV_per_atom": -0.232, "structure_is_from": "the Materials Project"}, {"formula": "Bi", "share_of_atoms": 0.25}], "energy_above_that_mixture_meV_per_atom": 1}, "measured": ["Measured on Bi3Rh (NiB3 type, orthorhombic, Pnma): band gap 0 eV (a metal, no gap).", "Measured on RhBi3 (Pnma): density 11.34 g/cm³ (powder, 293 K, annealed at 250 C, immersion in CCl4)."], "notes_on_the_results": {"notes": ["The values with spin–orbit coupling rest on a further run, with no atom moved. All the others leave it out. In our tests on four compounds of Pb, formation energies lay 0.12 eV per atom below measured enthalpies on average without the coupling, and 0.03 below with it. The states vary steeply with energy near the Fermi level, so their average can be far from the density at that level itself.", "An estimate puts this formula's other structure higher. It rests on a stored DFT result in the DFT code's r²SCAN+D4, shifted by a fit to the scale of the DFT code's r²SCAN+rVV10. Only the shift depends on a structure that a learned potential relaxed. The nearest is in space group Pnma, and is estimated to lie about 45 meV per atom higher.", "The relaxed crystal is itself among the listed phases, one built by analogy with a form of RhSb₃.", "No moments survive from a start with parallel spins.", "It has no gap, as the valence and conduction bands overlap, by at least 0.31 eV.", "With spin–orbit coupling it has no gap, as the valence and conduction bands overlap by at least 0.27 eV. Without it there is none, as they overlap by at least 0.31 eV. The two overlaps come from different k-points, so a change in them needn't all be the coupling's."], "on_the_method": {"known_error": "On compounds with a large volume per atom in our tests, it missed measured formation enthalpies by 0.06 eV per atom and volumes by 1.7% on average. Its competing phases and elements may have used any of our builds. Put on one zero, their energies agreed within 0.13 meV per atom in nine of ten, but about one magnetic run in fifty ended in another state."}}, "run_times": {"relaxation_and_ground_state": ["The learned potential PET-MAD, first guess at the structure, which DFT may not use (16 atoms): 10 s on 4 vCPUs (AMD EPYC).", "r²SCAN+rVV10 single point, 2 runs (16 atoms): 21 s (5×5×5 k-mesh, light settings) and 32 s (3×3×3 k-mesh, spin-polarised) on 4 vCPUs (Intel Xeon).", "r²SCAN+rVV10 single point, 2 runs (16 atoms): 9 s (6×6×6 k-mesh) and 10 s (5×5×5 k-mesh, spin-polarised, light settings) on 16 vCPUs (Intel Xeon).", "r²SCAN+rVV10 relaxation (16 atoms, 5×5×5 k-mesh, 5 steps): 20 s on 16 vCPUs (Intel Xeon).", "r²SCAN+rVV10 single point with band energies, 4 runs (16 atoms, 5×5×5 k-mesh): from 15 s (bands at 19 k-points) to 39 s (bands at 99 k-points) on 16 vCPUs (Intel Xeon), summing to 87 s.", "r²SCAN+rVV10 single point with density of states (16 atoms, 4×4×4 k-mesh, 8×8×8 k-mesh for the density of states): 11 s on 16 vCPUs (Intel Xeon).", "r²SCAN+rVV10+SOC single point with density of states (16 atoms, 4×4×4 k-mesh, 8×8×8 k-mesh for the density of states): 39 s on 16 vCPUs (Intel Xeon).", "r²SCAN+rVV10+SOC single point with band energies (16 atoms, 4×4×4 k-mesh, bands at 9 k-points): 27 s on 16 vCPUs (Intel Xeon).", "Together these used 58 vCPU-minutes."]}}